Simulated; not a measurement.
{"formula": "Li6CoBr8", "space_group": "Fm-3m", "property": "altermagnetism and spin splitting", "method": {"name": "r²SCAN+U (U = 2.3 eV on Co)", "program": "dft", "known_error": "Its classing of a given order agreed with a second analysis for all 137 antiferromagnets in our tests, so it is as sure as the calculated order and structure."}, "notes": ["These values belong to the calculated collinear order, which may well not be the real one, and another order would have others.", "The remaining notes are on the crystal's structure and ground state.", "In our tests on five chlorides and bromides, the gap in r²SCAN with a U was up to 1.5 eV too narrow.", "r²SCAN+U can choose the wrong magnetic order, or give one to a crystal that really has none."], "structure": {"cell": {"a": 10.934}, "sites": [["Li", "24d", 0, 0.25, 0.25], ["Co", "4a", 0, 0, 0], ["Br", "8c", 0.25, 0.25, 0.25], ["Br", "24e", 0.24, 0, 0]], "relaxed_in": "r²SCAN+U (U = 2.3 eV on Co)", "starting_structure": "a calculated one, made by putting other elements into a structure from the Materials Project or the Crystallography Open Database and relaxing it with the learned potential PET-OMat"}, "values": {"is_altermagnet": false, "largest_spin_moment_within_a_sphere_μB": 2.68}, "ground_state": {"method": "r²SCAN+U", "program": "dft", "energy_above_hull_meV_per_atom": 7, "magnetic_order": "antiferromagnetic"}, "notes_on_the_results": {"notes": ["In the calculated order, spins are opposed in 2/3 of the Co–Co pairs at 7.72 Å and in 2/3 at 7.74 Å. The real crystal's pattern can be another.", "It isn't an altermagnet, since a translation takes one spin's atoms to the other's, which makes the two spins' bands the same at every k-point. None of the orders that were searched is one.", "The remaining notes are on the crystal's structure and ground state.", "The spins lie 7.7 Å or more apart and hardly couple, so they would be paramagnetic at all but the lowest temperatures."]}}